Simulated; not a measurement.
{"formula": "Mg2SnGeN4", "space_group": "Pmn2_1", "property": "Pockels effect", "method": {"name": "r²SCAN perturbation theory for χ⁽²⁾, the Raman tensors, the Born charges and the vibrations at Γ, in a clamped cell at 0 K and at low optical frequency", "program": "The DFT code, with our own scripts for combining those by Veithen, Gonze and Ghosez's formula", "known_error": "In our tests on ten bulk crystals with gaps over 1.5 eV in r²SCAN, a main entry was typically 16% from the measured one and 0.6 to 1.3 times it, but three or four times off against films of AlN and GaN, and other entries were rougher."}, "notes": ["r is in Voigt's notation, with x, y and z along a, b and c. Symmetry gives the entries that aren't listed, and all change sign in the inverted crystal.", "Each largest value is over all polarisations of the light and directions of the field. The field's sense, which isn't given, is the one that makes r positive, and its parts' signs follow that.", "A field E changes the refractive index n by −n³rE/2.", "The values leave out spin–orbit coupling.", "The remaining notes are on the crystal's structure and ground state.", "The gap in r²SCAN is typically 20 to 30% too narrow, by our tests."], "values": {"largest_r_pm_per_V": 1.67, "largest_n3r_pm_per_V": 20.0, "largest_n3r_over_the_permittivity_along_the_field_pm_per_V": 2.02, "of_the_largest_r": {"light_polarised": "along c", "field": "along c", "electrons_part_pm_per_V": 0.07, "ions_part_pm_per_V": 1.61, "clamped_permittivity_along_the_field": 9.95, "vibrations_that_give_most": [{"frequency_cm-1": 552, "part_pm_per_V": 1.17, "kinetic_energy": "85% on N"}, {"frequency_cm-1": 482, "part_pm_per_V": 0.43, "kinetic_energy": "72% on N and 25% on Mg"}, {"frequency_cm-1": 377, "part_pm_per_V": -0.31, "kinetic_energy": "70% on Mg and 14% on Ge"}]}, "r_pm_per_V": {"r33": -1.67, "r23": 0.8, "r13": 0.72, "r51": 0.52, "r42": 0.35}, "electrons_parts_pm_per_V": {"r33": -0.07, "r23": -0.2, "r13": -0.07, "r51": -0.07, "r42": -0.18}, "ions_parts_pm_per_V": {"r33": -1.61, "r23": 1.01, "r13": 0.79, "r51": 0.59, "r42": 0.53}, "refractive_indices_for_light_polarised": {"along a": 2.325, "along b": 2.173, "along c": 2.289}}, "structure": {"cell": {"a": 6.532, "b": 5.856, "c": 5.329}, "sites": [["Mg", "4b", 0.249, 0.1658, 0], ["Sn", "2a", 0, 0.3462, 0.4962], ["Ge", "2a", 0, 0.6665, 0.9935], ["N", "2a", 0, 0.364, 0.1066], ["N", "2a", 0, 0.6693, 0.6445], ["N", "4b", 0.2337, 0.824, 0.1063]], "relaxed_in": "r²SCAN", "starting_structure": "a calculated one from the Alexandria database"}, "ground_state": {"method": "r²SCAN", "program": "dft", "energy_above_hull_meV_per_atom": 19, "magnetic_order": "none"}, "notes_on_the_results": {"notes": ["The electrons' response keeps r²SCAN's own gap, which is about 1.9 eV on its k-mesh, though a mesh can miss the band edges. The cell is clamped, as above its acoustic resonances, so the part that a piezoelectric strain adds is left out.", "The product n³r is largest for about the same light and field as r.", "The ratio of n³r to the clamped permittivity along the field is largest for about the same light and field as r."]}, "run_times": {"this_property": ["r²SCAN DFPT Raman tensors and χ⁽²⁾ with their ground state (16 atoms, 80 k-points, 294-point k-mesh for the density and further k-points of its own for the field's response): 3.5 min on 16 vCPUs (AMD EPYC).", "r²SCAN DFPT Γ-point phonons, permittivity and Born charges with their ground state (16 atoms, 72 k-points, further k-points of its own for the field's response): 74 s on 16 vCPUs (AMD EPYC).", "Together these used 76 vCPU-minutes."]}}